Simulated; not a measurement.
{"material": "amorphous SiO₂/largely crystalline HfO₂ with an oxide layer of Pr, at 3.6×10¹⁴ cations/cm²", "family": "thinner and thicker dipole layers between amorphous silica and largely crystalline hafnia", "design": {"dopant": "Pr", "codopant": null, "share": 50, "cations": 4}, "added_cations_1e14_per_cm2": {"Pr": 3.63}, "method": "Learned potentials made this structure. NEP89 quenched the two films, and PET-MAD relaxed them, and then, with every mass set to 25 u, melted the middle of the stack at 5000 K, held it at 3200 K for 4.5 ps, cooled it to 1400 K in 9 ps and then to 100 K, and relaxed it. r²SCAN in our DFT code at 500 eV (PAW, Γ point, dipole correction) then relaxed it for up to 12 steps, towards 0.12 eV/Å. Atoms tagged 0 stayed where the potentials put them, and those tagged 2 moved as one body. The undoped stacks' and crystalline oxides' values were calculated beforehand in our DFT code, with the same PAW files. A threshold shift is the vacuum step of a blank, which is the same stack with a layer of HfO₂, less this stack's. The learned potential is poor for open 4f shells, so it melted La in place of Pr, and only the DFT relaxation tells the two apart. There Pr is trivalent, with its 4f electrons held in the core, so their levels are left out of the gap. The blank's layer has as many cations as this one. What HSE06 adds to the blank is taken from a blank with eight. No cell was tested for whether bonds still join the silica to the hafnia.", "check_against_measurements": "At this dose the method failed its check. With La, Al and Y, mean shifts from the blank were 0.165 V off, where predicting no shift gives 0.166, though the three came out in the measured order. From the stack with no layer, which wasn't the check's zero, they were 0.05 V off. The measured values were interpolated or scaled from other doses, and the other elements and quantities are unchecked at this one. No measured shift was compared for Pr.", "limits": "There is no silicon channel, gate metal or fixed charge, and the layer was put at the interface by hand. The potentials have no explicit long-range electrostatics. PET-MAD's energies favour large dipoles more than r²SCAN's do, so it probably exaggerates differences between layers. The slab's free faces can set its gap. The melt's height is fixed by an assumed volume for each oxide, which the added thickness mostly repeats.", "note": "This is one small glass. Its step scatters from glass to glass by 0.6 to 1.2 V, depending on the layer, so only the mean of many is a prediction. A state's shares are as our DFT code divides it among the atoms, and another division would give other shares.", "caution": "Some of these results are doubtful; see the notes after them.", "zero_of_the_shifts": "The blank only adds HfO₂ to HfO₂, which should shift nothing, yet its vacuum step lies 0.21 ± 0.05 V from that of the stack with no layer, for an unknown cause. So the zero of these shifts is unsure by about that much, and those from the blank were mostly more negative than the measured ones.", "threshold_shift_of_all_cells_V": {"mean": -0.309, "standard_error": 0.072, "cells": 127, "mean_from_the_stack_with_no_layer": -0.095}, "r2SCAN": {"vacuum_step_hafnia_less_silica_eV": -1.575, "slab_gap_eV": 3.72, "highest_filled_state_shares": {"O": 0.94, "Si": 0.04, "Hf": 0.0, "Pr": 0.02}, "lowest_empty_state_shares": {"O": 0.4, "Si": 0.0, "Hf": 0.6, "Pr": 0.0}, "threshold_shift_V": 1.25, "largest_force_left_eV_per_angstrom": 0.722, "dopants": {"Pr": {"effective_coordination_number": 5.66, "oxygen_bond_angstrom": 2.434, "share_of_its_oxygens_on_Si": 0.76, "share_of_its_oxygens_on_Hf": 0.48}}, "Si_O_Si_bridges": 39, "oxygens_on_one_Si": 18, "O_O_bonds": 0}, "structure_from_the_learned_potentials": {"cell_angstrom": [10.5, 10.5, 28.0], "elements": "O Si O O O O Si O O O Si O O O Si O O Si O Si O Si O O O Si O Si Si O Si Si O O O O Si O O O O O Si O O O O O Si Si Si Si O O O O O O O O Si O O Si Si Si O O Si O Si O Hf O O O Hf Hf Hf O O O Hf Hf O O O Hf Hf O O Hf O O O O Hf O O Hf Hf Hf O O O O O O Hf O Hf O O O O O Hf O Hf Hf O Hf O Hf O O O O O O Hf O Hf O O O O O Hf Hf O O O O O Pr Pr Pr O O O O O Pr", "tags": "1010111101100101101110101000101111011100001000010010101001000001011011002222222111221221121211111221122211222111212121212121212122112212121112111111111111", "positions_angstrom": [[5.031, 2.598, 15.408], [9.276, 6.598, 8.754], [1.319, 10.15, 10.19], [2.996, 5.014, 5.037], [7.413, 1.429, 11.177], [0.014, 0.016, 12.5], [9.28, 3.955, 15.717], [5.398, 6.342, 15.362], [1.563, 6.036, 6.768], [8.636, 6.238, 10.215], [0.033, 0.355, 10.917], [9.256, 2.443, 7.322], [2.486, 1.594, 8.762], [10.232, 9.999, 15.195], [8.118, 1.306, 7.211], [9.198, 10.411, 10.112], [3.726, 2.519, 13.01], [5.619, 5.34, 8.308], [5.184, 2.972, 10.89], [2.723, 0.315, 9.743], [7.948, 3.39, 15.081], [3.418, 9.474, 7.291], [8.5, 9.217, 13.515], [8.483, 7.932, 8.236], [6.04, 7.046, 12.985], [4.455, 5.193, 5.74], [5.246, 6.572, 5.378], [1.819, 4.564, 6.105], [4.869, 6.199, 13.806], [4.248, 5.209, 7.398], [3.682, 2.521, 11.401], [0.862, 3.345, 10.234], [9.837, 5.486, 15.468], [10.46, 4.493, 11.024], [0.328, 7.123, 8.701], [7.713, 4.007, 11.332], [10.116, 9.391, 13.648], [2.415, 3.429, 10.804], [0.644, 3.569, 8.609], [4.739, 2.2, 7.454], [10.146, 8.079, 6.326], [4.772, 8.794, 6.715], [8.953, 5.076, 11.437], [6.522, 4.073, 7.789], [7.016, 1.912, 6.177], [3.622, 9.763, 8.894], [6.17, 6.789, 7.836], [6.696, 9.574, 10.102], [5.922, 2.996, 6.698], [5.887, 7.631, 6.463], [7.614, 0.366, 9.977], [8.675, 8.676, 6.81], [3.482, 0.948, 11.006], [8.685, 10.321, 6.859], [0.222, 1.953, 10.722], [0.257, 4.085, 6.002], [2.465, 3.141, 6.626], [9.055, 5.866, 12.792], [2.119, 8.528, 7.144], [7.323, 1.287, 8.625], [10.026, 3.853, 7.455], [3.101, 0.407, 6.558], [5.366, 3.873, 5.438], [6.656, 2.782, 11.599], [0.922, 7.451, 7.207], [4.985, 3.085, 13.891], [6.341, 2.413, 13.17], [9.201, 5.213, 7.855], [2.405, 4.761, 16.09], [5.467, 5.586, 9.865], [3.167, 1.871, 7.306], [7.318, 8.254, 5.972], [9.656, 2.506, 21.433], [8.302, 9.509, 22.894], [3.051, 6.005, 22.904], [8.301, 6.005, 22.895], [9.669, 6.004, 21.426], [7.0, 4.253, 22.533], [9.669, 9.506, 21.425], [1.615, 5.976, 18.967], [6.381, 4.309, 17.365], [6.814, 7.616, 17.11], [1.754, 7.755, 22.534], [7.006, 7.756, 22.525], [9.348, 7.772, 17.06], [8.243, 0.769, 20.943], [5.852, 2.507, 22.962], [0.17, 2.36, 17.686], [8.059, 7.753, 18.769], [2.993, 4.248, 20.952], [4.17, 2.6, 19.116], [1.747, 0.757, 22.541], [3.752, 4.583, 17.062], [4.262, 0.638, 17.34], [1.661, 2.541, 19.127], [6.844, 6.088, 19.067], [5.655, 9.523, 17.088], [0.599, 2.506, 22.963], [5.522, 4.253, 21.149], [5.432, 2.487, 17.377], [2.712, 4.282, 18.905], [4.417, 6.006, 21.431], [0.273, 4.253, 21.15], [5.861, 6.011, 22.953], [10.323, 2.699, 15.68], [9.242, 0.821, 17.268], [3.006, 7.758, 20.949], [5.521, 0.76, 21.149], [4.405, 2.507, 21.44], [6.754, 1.002, 17.066], [2.937, 0.858, 18.82], [4.161, 5.968, 19.239], [5.862, 9.504, 22.955], [6.842, 2.507, 19.066], [5.532, 7.757, 21.137], [4.268, 7.926, 17.386], [7.0, 0.758, 22.532], [9.408, 2.429, 19.315], [4.416, 9.507, 21.433], [10.415, 9.599, 17.19], [3.043, 2.508, 22.922], [2.902, 7.683, 18.831], [8.244, 4.246, 20.944], [7.827, 4.298, 18.879], [0.61, 6.009, 22.957], [3.658, 9.526, 19.383], [3.05, 9.508, 22.905], [1.31, 0.545, 17.64], [0.273, 0.76, 21.15], [2.992, 0.769, 20.954], [5.424, 6.127, 17.427], [6.531, 9.564, 15.357], [1.748, 4.253, 22.54], [8.293, 2.507, 22.912], [1.843, 6.293, 16.12], [0.284, 7.756, 21.14], [9.22, 4.144, 17.416], [8.256, 7.758, 20.94], [7.955, 0.801, 18.836], [0.21, 6.236, 17.426], [9.404, 9.508, 19.173], [0.609, 9.503, 22.956], [5.148, 4.625, 13.487], [9.413, 6.104, 19.19], [3.404, 6.638, 13.374], [7.712, 7.379, 14.706], [7.922, 1.004, 14.922], [1.206, 5.958, 13.519], [6.822, 9.541, 18.794], [1.232, 8.212, 17.853], [2.357, 4.193, 14.645], [1.345, 4.121, 17.235], [0.451, 8.049, 13.566], [6.395, 7.456, 10.744]]}, "structure_after_r2SCAN": {"cell_angstrom": [10.5, 10.5, 28.0], "elements": "O Si O O O O Si O O O Si O O O Si O O Si O Si O Si O O O Si O Si Si O Si Si O O O O Si O O O O O Si O O O O O Si Si Si Si O O O O O O O O Si O O Si Si Si O O Si O Si O Hf O O O Hf Hf Hf O O O Hf Hf O O O Hf Hf O O Hf O O O O Hf O O Hf Hf Hf O O O O O O Hf O Hf O O O O O Hf O Hf Hf O Hf O Hf O O O O O O Hf O Hf O O O O O Hf Hf O O O O O Pr Pr Pr O O O O O Pr", "tags": "1010111101100101101110101000101111011100001000010010101001000001011011002222222111221221121211111221122211222111212121212121212122112212121112111111111111", "positions_angstrom": [[4.884, 3.206, 15.303], [9.276, 6.598, 8.754], [1.324, 10.191, 10.228], [2.996, 5.014, 5.037], [7.301, 1.557, 11.184], [0.034, 0.099, 12.502], [8.828, 4.739, 15.651], [5.026, 7.002, 15.28], [1.563, 6.036, 6.768], [8.627, 6.322, 10.221], [0.047, 0.448, 10.926], [9.256, 2.443, 7.322], [2.486, 1.594, 8.762], [10.104, 10.729, 15.227], [8.118, 1.306, 7.211], [9.181, 10.542, 10.163], [3.654, 2.846, 12.924], [5.619, 5.34, 8.308], [5.144, 3.071, 10.768], [2.74, 0.341, 9.762], [7.488, 4.3, 14.962], [3.418, 9.474, 7.291], [8.065, 10.496, 13.675], [8.483, 7.932, 8.236], [5.816, 7.553, 12.923], [4.455, 5.193, 5.74], [5.246, 6.572, 5.378], [1.819, 4.564, 6.105], [4.558, 6.772, 13.719], [4.248, 5.209, 7.398], [3.656, 2.652, 11.326], [0.882, 3.407, 10.205], [9.468, 6.241, 15.547], [10.446, 4.562, 10.866], [0.328, 7.123, 8.701], [7.727, 4.126, 11.25], [9.642, 10.091, 13.774], [2.439, 3.533, 10.663], [0.644, 3.569, 8.609], [4.739, 2.2, 7.454], [10.146, 8.079, 6.326], [4.772, 8.794, 6.715], [9.011, 5.128, 11.387], [6.522, 4.073, 7.789], [7.016, 1.912, 6.177], [3.622, 9.763, 8.894], [6.17, 6.789, 7.836], [6.71, 9.632, 10.138], [5.922, 2.996, 6.698], [5.887, 7.631, 6.463], [7.585, 0.451, 10.027], [8.675, 8.676, 6.81], [3.469, 1.047, 11.019], [8.685, 10.321, 6.859], [0.281, 2.03, 10.765], [0.257, 4.085, 6.002], [2.465, 3.141, 6.626], [9.236, 5.881, 12.736], [2.119, 8.528, 7.144], [7.323, 1.287, 8.625], [10.026, 3.853, 7.455], [3.101, 0.407, 6.558], [5.366, 3.873, 5.438], [6.602, 2.965, 11.498], [0.922, 7.451, 7.207], [4.828, 3.629, 13.763], [6.222, 2.94, 13.101], [9.201, 5.213, 7.855], [1.934, 5.457, 16.032], [5.451, 5.606, 9.857], [3.167, 1.871, 7.306], [7.318, 8.254, 5.972], [9.176, 3.301, 21.374], [7.821, 10.305, 22.835], [2.57, 6.801, 22.845], [7.821, 6.8, 22.836], [9.189, 6.8, 21.368], [6.519, 5.048, 22.474], [9.188, 10.302, 21.366], [1.173, 6.772, 18.922], [5.905, 5.077, 17.332], [6.357, 8.403, 17.035], [1.274, 8.55, 22.474], [6.526, 8.551, 22.466], [8.888, 8.601, 17.012], [7.762, 1.565, 20.884], [5.371, 3.303, 22.902], [-0.321, 3.14, 17.645], [7.596, 8.537, 18.703], [2.512, 5.043, 20.893], [3.703, 3.394, 19.091], [1.266, 1.553, 22.482], [3.289, 5.231, 16.977], [3.773, 1.466, 17.278], [1.186, 3.345, 19.076], [6.385, 6.882, 18.995], [5.147, 10.321, 17.065], [0.118, 3.301, 22.904], [5.041, 5.048, 21.09], [4.981, 3.26, 17.334], [2.245, 5.064, 18.844], [3.936, 6.801, 21.372], [-0.207, 5.048, 21.091], [5.381, 6.806, 22.894], [9.808, 3.421, 15.618], [8.777, 1.57, 17.215], [2.525, 8.553, 20.89], [5.04, 1.555, 21.09], [3.924, 3.302, 21.381], [6.286, 1.74, 17.082], [2.477, 1.667, 18.78], [3.706, 6.744, 19.155], [5.382, 10.3, 22.896], [6.362, 3.276, 19.022], [5.051, 8.553, 21.078], [3.811, 8.686, 17.302], [6.519, 1.554, 22.473], [8.938, 3.188, 19.279], [3.936, 10.303, 21.374], [10.005, 10.385, 17.175], [2.562, 3.304, 22.862], [2.476, 8.46, 18.77], [7.763, 5.042, 20.886], [7.347, 5.069, 18.82], [0.129, 6.804, 22.898], [3.237, 10.319, 19.3], [2.57, 10.304, 22.846], [0.846, 1.33, 17.662], [-0.208, 1.555, 21.091], [2.511, 1.565, 20.895], [4.989, 6.901, 17.336], [5.968, 10.346, 15.332], [1.268, 5.048, 22.481], [7.813, 3.303, 22.853], [1.474, 7.033, 16.046], [-0.197, 8.552, 21.081], [8.673, 4.763, 17.35], [7.776, 8.553, 20.88], [7.49, 1.561, 18.796], [-0.205, 7.072, 17.37], [8.944, 10.289, 19.155], [0.128, 10.298, 22.897], [4.785, 5.182, 13.376], [8.961, 6.868, 19.084], [3.102, 7.269, 13.304], [7.214, 8.413, 14.737], [7.496, 1.887, 14.99], [0.791, 6.759, 13.629], [6.355, 10.295, 18.763], [0.82, 8.97, 17.76], [1.814, 4.875, 14.594], [0.84, 4.92, 17.196], [-0.831, 8.474, 13.886], [6.413, 7.483, 10.7]]}, "notes_on_the_results": {"known_limit": "Where our DFT code holds a lanthanide's 4f shell in the core, it uses pslibrary's PAW files with an added f projector. That projector was set by agreement with VASP, so a repeat in VASP isn't wholly independent. "}, "run_times": ["melt and quench of 2 cells with the learned potential PET-MAD, 64 runs (154 atoms): 2,975 to 7,373 s each on 4 vCPUs (AMD EPYC, Intel Xeon).", "r²SCAN relaxation in our DFT code, 128 runs (154 atoms): 126 to 710 s each on 16 vCPUs (AMD EPYC, Intel Xeon).", "HSE06 single point in our DFT code, 4 runs (154 atoms): 412 to 942 s each on 16 vCPUs (AMD EPYC, Intel Xeon)."]}